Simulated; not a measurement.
{"formula": "Ti2MnFe", "space_group": "P4/mmm", "property": "electric field gradients and quadrupole couplings", "method": {"name": "r²SCAN", "program": "dft", "known_error": "In our tests on 74 crystals, none a known magnet or with a U, 83 quadrupole couplings lay typically 10% from the measured ones, but small ones can be far off, and in four salts with nearly degenerate d orbitals Fe's Mössbauer splittings were mostly 1.6 to 3 times too large."}, "notes": ["The gradients are for atoms at rest. Vzz is the tensor's principal value of largest size. A coupling is the size of eQVzz/h, for the isotope's tabulated quadrupole moment Q (Stone, IAEA, INDC(NDS)-0833, 2021).", "The gradients are those of the magnetic state, whose order, uneven filling of the orbitals or slight distortion can give a site a gradient or an asymmetry that the structure's symmetry forbids. Where it makes a site's atoms differ, the largest is given. An NQR line leaves out the hyperfine field of that order, which would split it.", "The remaining notes are on the crystal's structure and ground state.", "r²SCAN puts the magnetic metals Cr, Fe and Co too low in energy beside many of their compounds, so one that has been made can seem unstable, most of all where that element is among its competing phases.", "r²SCAN can give a metal moments that are too large, or that the real one lacks, and can choose the wrong order."], "caution": "Some of these results are doubtful; see the notes after them.", "structure": {"cell": {"a": 2.992, "c": 6.177}, "sites": [["Ti", "2g", 0, 0, 0.2608], ["Mn", "1c", 0.5, 0.5, 0], ["Fe", "1d", 0.5, 0.5, 0.5]], "relaxed_in": "r²SCAN", "starting_structure": "a calculated one from the Open Quantum Materials Database"}, "values": {"sites": {"Ti": {"Vzz_1e21_V_per_m2": -0.06, "asymmetry": 0.0, "isotope": "49Ti", "quadrupole_coupling_size_MHz": 0.357, "highest_NQR_line_MHz": 0.076}, "Mn": {"Vzz_1e21_V_per_m2": 0.0}, "Fe": {"Vzz_1e21_V_per_m2": 0.04, "asymmetry": 0.0}}}, "ground_state": {"method": "r²SCAN", "program": "dft", "energy_above_hull_meV_per_atom": 9, "magnetic_order": "ferrimagnetic"}, "notes_on_the_results": {"notes": ["At Mn, Vzz is under 0.005 in size, and is counted as zero.", "At Ti and Fe, a coarser mesh of k-points may change the gradient by up to a quarter, or by 0.04 × 10²¹ V/m² where it is small."]}, "run_times": {"this_property": ["r²SCAN single point with electric field gradients, 2 runs (4 atoms, spin-polarised): 48 s (7,056 k-points) and 91 s (17,576 k-points) on 16 vCPUs (AMD EPYC)."]}}